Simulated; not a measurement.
{"title": "Electromigration barriers: the Ni adatom on Ni2Si(100)", "crystal": {"formula": "Ni2Si", "structure": "δ phase", "space group": "Pnma (62)", "r²SCAN conventional cell's edges in Å, and its angles": [4.932, 3.698, 7.009, 90.0, 90.0, 90.0]}, "face": "An ideal cut, bare and relaxed, with no search for a reconstruction or segregation. It has Ni outermost. Of this plane's 4 ideal cuts it's the lowest in r²SCAN, at the exact composition. Of the 5 densest lattice planes that were compared, this has the lowest r²SCAN surface energy, as the mean of a cut's two sides. Those cuts are all between whole layers. A face with only part of its top layer wasn't among them, and can be lower.", "method": "Plane-wave PAW DFT, in a periodic slab of 92 atoms, 8.6 Å thick, with its lowest layers held, about 15 Å of vacuum and a dipole correction, at the perfect crystal's lattice at 0 K, with no spin–orbit coupling or zero-point energy. The learned potential PET-MAD proposed the starting structures, and gives none of the values. Structures and vibrations are r²SCAN's, without spin, with 0.25 eV of Gaussian smearing and k-points about 0.22 Å⁻¹ apart. Energies are single points on an interpolated mesh that is twice as fine, extrapolated from 0.15 eV of smearing to none, each with a search for lower electronic and magnetic states at 0.31 Å⁻¹. PBEsol and RPBE take those structures, scaled to their own volumes of the crystal. The smooth cutoff's middle is 480 eV in r²SCAN and 360 eV in the others. The vibrations of the saddle of hop 2 were run separately, in 6 minutes on an H100, and aren't among its listed runs.", "lab_check": "This method missed its lab check. The main method differed from 11 measured barriers of a metal's own adatom, on faces of Al, Cu, Ir, Rh and W, by 22% on average (9 too high), and gave no value for 1 more. Our limit for passing is 20%. Vacancies, formation energies and compounds' faces are unchecked.", "our_tests": "In r²SCAN, on pure metals, larger slabs moved 47 defects' easiest barriers on average by 5% of their mean size (0.29 eV at most, and 8 by over 10%), their formation energies by 10% (0.22 eV, and 22), and 39 activation energies by 4% (0.28 eV, and 7). Denser k-points moved barriers and activation energies by under 1% on average, and δD's prefactor by up to twofold. Compounds' faces weren't tested so. A search can miss a lower form or route. ", "about": "As this defect travels it carries 1 Ni atom with it. A migration barrier is the highest saddle of the lowest route found on which the defect advances without end, over the lowest form that has the same atoms, which needn't lie on that route. How much it carries depends on its number too, so the activation energy adds its formation energy, with atoms taken from or given to the bulk. That is an effective energy at 300 °C, with the chemical potentials that the bulk's single defects set at the exact composition. δD is its number per area in equilibrium, with its vibrations' entropy, times its diffusion coefficient and an atom's volume, on a terrace with no steps or thermal expansion. Neither δD nor the activation energy is given where it forms for under 0.15 eV in this slab, since a face with so cheap a defect wouldn't stay as it was cut. Rates are from classical harmonic transition-state theory, with the forms in equilibrium with each other, and are poor for barriers under about 0.15 eV. All methods use r²SCAN's vibrations of all the free atoms, in which any mode under 0.7 THz counts as that, but for a saddle's unstable one. Diffusion is that of a walk on the listed hops. A hop with no prefactor of its own takes that of r²SCAN's limiting one, and a form with no vibrations of its own takes the entropy of r²SCAN's lowest. The walk's count of parallel paths can be threefold off. The temperatures stand for a working chip, an accelerated test and the hottest step in making its wiring, at zero pressure. The current's force isn't calculated here. Lengths are in Å, volumes in Å³, charges in e and moments in μB. Bader charges are rough, and are left out where the program found their basins unstable.", "search": {"about": "The potential tried the extra atom's hops, alone and in exchange with a neighbour. The defect could have at most two further misplaced atoms or empty sites, within about 5 Å, and no deeper than 1.6 Å. It sought no saddle over 7 eV. r²SCAN screened the likely hops by single points, and refined the lowest routes by climbing-image elastic bands.", "on the potential": {"forms": 8, "elastic bands": 107}, "in r²SCAN": {"single points": 16, "relaxations": 2, "elastic bands": 3}}, "supercell": [[7.3951, -7.0088, 0.0], [7.3951, 7.0088, 0.0], [0.0, 0.0, 24.0]], "top layers of the clean face, in r²SCAN": {"Si": {"mean Bader charge": 0.42}, "Ni": {"mean Bader charge": -0.31}}, "forms, with energies over each method's lowest": [{"form": 1, "energy, eV": {"r²SCAN": 0.0, "PBEsol": 0.0, "RPBE": 0.0}, "in r²SCAN": {"parts": [{"part": "Ni adatom", "height over the top": 0.35, "straight beneath": "Ni, 2.3 down", "neighbours": {"Si": "2 at 2.30, 1 at 2.51", "Ni": "1 at 2.33, 2 at 2.48, 1 at 2.67"}, "Bader charge": -0.09}], "structure": {"elements, in order": "Si16Ni24Si16Ni37", "positions": [[10.1683, -0.8016, 6.6928], [8.3195, -4.306, 7.089], [10.1683, -2.7029, 9.1586], [0.9244, 0.8015, 9.5548], [13.8659, -0.8016, 6.6928], [4.622, 2.7028, 7.089], [6.4708, 4.3059, 9.1586], [4.622, 0.8015, 9.5548], [2.7732, -0.8016, 6.6928], [8.3195, 2.7028, 7.089], [10.1683, 4.3059, 9.1586], [8.3195, 0.8015, 9.5548], [6.4708, -0.8016, 6.6928], [4.622, -4.306, 7.089], [6.4708, -2.7029, 9.1586], [12.0171, 0.8015, 9.5548], [10.1683, -3.0844, 6.5], [0.9244, 0.4201, 7.2818], [8.3195, -2.0608, 7.9145], [2.7732, 2.0608, 8.3331], [10.1683, -0.4201, 8.9658], [8.3195, -3.9245, 9.7476], [6.4708, 3.9244, 6.5], [4.622, 0.4201, 7.2818], [12.0171, -2.0608, 7.9145], [6.4708, 2.0608, 8.3331], [13.8659, -0.4201, 8.9658], [4.622, 3.0843, 9.7476], [10.1683, 3.9244, 6.5], [8.3195, 0.4201, 7.2818], [8.3195, 4.948, 7.9145], [10.1683, 2.0608, 8.3331], [2.7732, -0.4201, 8.9658], [8.3195, 3.0843, 9.7476], [6.4708, -3.0844, 6.5], [12.0171, 0.4201, 7.2818], [4.622, -2.0608, 7.9145], [6.4708, -4.948, 8.3331], [6.4708, -0.4201, 8.9658], [4.622, -3.9245, 9.7476], [10.1683, -0.8247, 11.6593], [8.3046, -4.2461, 12.0555], [10.1685, -2.7091, 14.9773], [0.8946, 0.8511, 14.5878], [13.8783, -0.8116, 11.6321], [4.6367, 2.7627, 12.0554], [6.4877, 4.388, 14.4624], [4.6516, 0.8512, 14.5872], [2.7732, -0.8029, 11.6836], [8.3365, 2.7296, 12.0781], [2.7732, -2.5731, 14.4919], [8.3336, 0.7978, 14.4813], [6.4584, -0.8116, 11.6321], [4.6051, -4.2791, 12.0781], [6.4538, -2.6209, 14.4624], [12.0031, 0.7978, 14.4813], [8.3207, -1.4368, 10.3485], [2.7732, 1.4313, 10.7784], [10.1682, -3.0662, 11.3833], [0.9172, 0.4626, 12.2362], [8.2583, -2.0264, 12.7821], [2.7732, 2.051, 13.141], [10.1683, -0.5099, 13.8846], [8.324, -3.8633, 14.4281], [8.297, -1.4032, 15.1529], [12.0159, -1.4369, 10.3485], [6.467, 1.4454, 10.8043], [6.4967, 3.9242, 11.3928], [4.629, 0.4628, 12.2361], [12.0784, -2.0264, 12.7821], [6.477, 2.0226, 13.3067], [13.8671, -0.3753, 13.8529], [4.6176, 3.1454, 14.428], [12.0398, -1.403, 15.1529], [8.3336, 5.5821, 10.3582], [10.1683, 1.4418, 10.8028], [10.1683, 3.9229, 11.398], [8.3201, 0.4325, 12.187], [8.3366, 4.975, 12.7924], [10.1683, 1.9274, 13.3162], [2.7732, -0.3267, 13.8973], [8.3553, 3.1029, 14.4455], [8.3096, 5.6165, 15.1261], [4.6079, -1.4267, 10.3582], [6.4745, -5.5634, 10.8043], [6.4447, -3.0845, 11.3928], [12.0165, 0.4325, 12.1869], [4.6048, -2.0336, 12.7925], [6.4645, -4.9861, 13.3068], [6.4695, -0.3754, 13.853], [4.5862, -3.9058, 14.4454], [4.6321, -1.3921, 15.1261], [2.7732, 1.8416, 15.4618]]}}}, {"form": 2, "energy, eV": {"r²SCAN": 0.56, "PBEsol": 0.54, "RPBE": 0.6}, "in r²SCAN": {"parts": [{"part": "Ni adatom", "height over the top": -1.49, "straight beneath": "Si, 4.5 down", "neighbours": {"Si": "1 at 2.17, 1 at 2.51", "Ni": "2 at 2.34, 1 at 2.36, 3 at 2.38, 1 at 2.44, 2 at 2.65"}}], "dumbbell": "Ni and Si share Si's site, 2.17 Å apart.", "other atoms far off any site, with that distance": [["Si", 1.29]]}}], "hops, with energies likewise": [{"hop": 1, "from form": 2, "to form": 2, "moves": ["Ni goes 1.91 Å, from off the sites to Ni's site", "Ni goes 1.91 Å, from Ni's site to off the sites", "Si goes 1.25 Å, from Si's site to off the sites", "Si goes 1.25 Å, from off the sites to Si's site"], "saddle, eV": {"r²SCAN": 1.1, "PBEsol": 1.15, "RPBE": 1.03}, "r²SCAN Vineyard prefactor from form 1, THz": 9.7}, {"hop": 2, "from form": 2, "to form": 1, "moves": ["Ni goes 2.58 Å, from Ni's site to off the sites", "Ni goes 2.3 Å, from off the sites to Ni's site", "Si goes 1.3 Å, from off the sites to Si's site"], "saddle, eV": {"r²SCAN": 1.36, "PBEsol": 1.36, "RPBE": 1.28}, "r²SCAN Vineyard prefactor from form 1, THz": 18.0}, {"hop": 3, "from form": 1, "to form": 2, "moves": ["Ni goes 2.39 Å, from Ni's site to off the sites", "Ni goes 2.16 Å, from off the sites to Ni's site"], "saddle, eV": {"r²SCAN": 1.45, "PBEsol": 1.42, "RPBE": 1.37}, "r²SCAN Vineyard prefactor from form 1, THz": 15.0}], "directions": {"along [010]": {"the hops in one period of r²SCAN's route, each in some orientation and sense": [1], "limiting hop": {"r²SCAN": 1, "PBEsol": 1, "RPBE": 1}, "migration barrier, eV": {"r²SCAN": 1.1, "PBEsol": 1.15, "RPBE": 1.03, "spread": "0.12 eV, or 11% of their mean size"}, "form 1 isn't on this route, whose barrier from its own lowest form is, in eV": {"r²SCAN": 0.53, "PBEsol": 0.61, "RPBE": 0.43}, "activation energy, with its formation, eV": {"r²SCAN": 1.49, "PBEsol": 1.59, "RPBE": 1.35, "spread": "0.24 eV, or 16% of their mean size"}, "rates": {"r²SCAN unstable mode, i THz": 1.7, "r²SCAN Vineyard prefactor from form 1, in the fixed cell, THz": 9.7, "log10 of the passages over one such saddle each way, per second, over the number of defects in the lowest form": {"100 °C": {"r²SCAN": -1.8, "PBEsol": -2.6, "RPBE": -0.9, "spread": 1.7}, "300 °C": {"r²SCAN": 3.3, "PBEsol": 2.8, "RPBE": 3.9, "spread": 1.1}, "400 °C": {"r²SCAN": 4.8, "PBEsol": 4.3, "RPBE": 5.3, "spread": 1.0}}}, "log10 of the defect's own diffusion coefficient at 300 °C, in cm²/s": {"r²SCAN": -11.5, "PBEsol": -12.0, "RPBE": -10.9}, "log10 of δD, in cm³/s": {"100 °C": {"r²SCAN": -29.9, "PBEsol": -31.3, "RPBE": -28.1, "spread": 3.2}, "300 °C": {"r²SCAN": -22.9, "PBEsol": -23.8, "RPBE": -21.7, "spread": 2.1}, "400 °C": {"r²SCAN": -20.9, "PBEsol": -21.7, "RPBE": -19.9, "spread": 1.8}}, "limiting saddle, in r²SCAN": {"moving atoms": [{"element": "Ni", "off the straight line": 0.07, "neighbours": {"Si": "1 at 2.22, 1 at 2.33, 1 at 2.41", "Ni": "1 at 2.27, 1 at 2.33, 1 at 2.42, 1 at 2.45, 1 at 2.51, 1 at 2.57, 1 at 2.66"}, "Bader charge": -0.26}, {"element": "Ni", "off the straight line": 0.07, "neighbours": {"Si": "1 at 2.22, 1 at 2.33, 1 at 2.41", "Ni": "1 at 2.27, 1 at 2.33, 1 at 2.42, 1 at 2.45, 1 at 2.51, 1 at 2.57, 1 at 2.66"}, "Bader charge": -0.26}, {"element": "Si", "off the straight line": 0.27, "neighbours": {"Ni": "3 at 2.23, 1 at 2.28, 1 at 2.45, 1 at 2.55"}, "Bader charge": 0.41}, {"element": "Si", "off the straight line": 0.27, "neighbours": {"Ni": "3 at 2.23, 1 at 2.28, 1 at 2.45, 1 at 2.55"}, "Bader charge": 0.41}], "structure": {"elements, in order": "Si16Ni24Si16Ni37", "positions": [[10.1683, -0.8016, 6.6928], [8.3195, -4.306, 7.089], [10.1683, -2.7029, 9.1586], [0.9244, 0.8015, 9.5548], [13.8659, -0.8016, 6.6928], [4.622, 2.7028, 7.089], [6.4708, 4.3059, 9.1586], [4.622, 0.8015, 9.5548], [2.7732, -0.8016, 6.6928], [8.3195, 2.7028, 7.089], [10.1683, 4.3059, 9.1586], [8.3195, 0.8015, 9.5548], [6.4708, -0.8016, 6.6928], [4.622, -4.306, 7.089], [6.4708, -2.7029, 9.1586], [12.0171, 0.8015, 9.5548], [10.1683, -3.0844, 6.5], [0.9244, 0.4201, 7.2818], [8.3195, -2.0608, 7.9145], [2.7732, 2.0608, 8.3331], [10.1683, -0.4201, 8.9658], [8.3195, -3.9245, 9.7476], [6.4708, 3.9244, 6.5], [4.622, 0.4201, 7.2818], [12.0171, -2.0608, 7.9145], [6.4708, 2.0608, 8.3331], [13.8659, -0.4201, 8.9658], [4.622, 3.0843, 9.7476], [10.1683, 3.9244, 6.5], [8.3195, 0.4201, 7.2818], [8.3195, 4.948, 7.9145], [10.1683, 2.0608, 8.3331], [2.7732, -0.4201, 8.9658], [8.3195, 3.0843, 9.7476], [6.4708, -3.0844, 6.5], [12.0171, 0.4201, 7.2818], [4.622, -2.0608, 7.9145], [6.4708, -4.948, 8.3331], [6.4708, -0.4201, 8.9658], [4.622, -3.9245, 9.7476], [10.1272, -0.8268, 11.7869], [8.3502, -4.2427, 12.1209], [1.0478, 0.9629, 14.517], [13.907, -0.8268, 11.7869], [4.622, 2.8869, 12.0676], [6.5414, 4.6154, 15.4018], [4.6219, 0.8816, 14.5163], [2.7775, -0.8141, 11.6184], [8.2889, 2.766, 12.1209], [2.7392, -2.5943, 14.4921], [8.1961, 0.9629, 14.517], [6.4664, -0.8141, 11.6184], [4.6219, -4.3103, 12.0902], [6.5047, -2.5943, 14.4922], [12.0171, 0.9458, 14.5649], [10.0976, -2.3933, 15.4019], [8.3209, -1.4114, 10.3595], [2.7657, 1.4506, 10.8015], [10.0908, -3.1061, 11.2826], [0.947, 0.4833, 12.2275], [8.2754, -1.9938, 12.8129], [2.8876, 2.0754, 13.3328], [10.0928, -0.2389, 14.0415], [8.4972, -3.749, 14.5148], [8.1888, -1.2539, 15.2303], [12.0171, -1.4187, 10.4709], [6.4783, 1.4506, 10.8015], [6.5483, 3.9027, 11.2827], [4.622, 0.499, 12.1711], [13.1816, -2.4233, 13.3146], [6.3562, 2.0754, 13.3329], [13.9415, -0.2388, 14.0415], [4.622, 3.171, 14.9354], [12.0171, -1.2608, 15.2156], [8.3182, 5.5973, 10.3595], [10.201, 1.3917, 10.8606], [10.1684, 3.9093, 11.4014], [8.297, 0.4833, 12.2275], [8.3637, 5.015, 12.8129], [10.1032, 2.1271, 13.3711], [2.8118, -0.3452, 13.8067], [8.1418, 3.2597, 14.5148], [8.4503, 5.7548, 15.2303], [4.622, -1.4312, 10.3473], [6.4381, -5.617, 10.8606], [6.4707, -3.0995, 11.4013], [12.0171, 0.3795, 12.3533], [4.6221, -2.0225, 12.7678], [6.5358, -4.8816, 13.3711], [6.4321, -0.3452, 13.8067], [4.6219, -3.8189, 14.4466], [4.6219, -1.3498, 15.1066], [10.8526, -2.4234, 13.3146]]}}}, "across [010]": {"the hops in one period of r²SCAN's route, each in some orientation and sense": [3, 2], "limiting hop": {"r²SCAN": 3, "PBEsol": 3, "RPBE": 3}, "migration barrier, eV": {"r²SCAN": 1.45, "PBEsol": 1.42, "RPBE": 1.37, "spread": "0.08 eV, or 5% of their mean size"}, "activation energy, with its formation, eV": {"r²SCAN": 1.84, "PBEsol": 1.86, "RPBE": 1.7, "spread": "0.16 eV, or 9% of their mean size"}, "rates": {"r²SCAN unstable mode, i THz": 3.1, "r²SCAN Vineyard prefactor from form 1, in the fixed cell, THz": 15.0, "log10 of the passages over one such saddle each way, per second, over the number of defects in the lowest form": {"100 °C": {"r²SCAN": -6.4, "PBEsol": -6.0, "RPBE": -5.4, "spread": 1.0}, "300 °C": {"r²SCAN": 0.4, "PBEsol": 0.7, "RPBE": 1.1, "spread": 0.7}, "400 °C": {"r²SCAN": 2.3, "PBEsol": 2.5, "RPBE": 2.9, "spread": 0.6}}}, "log10 of the defect's own diffusion coefficient at 300 °C, in cm²/s": {"r²SCAN": -13.9, "PBEsol": -13.7, "RPBE": -13.3}, "log10 of δD, in cm³/s": {"100 °C": {"r²SCAN": -33.9, "PBEsol": -34.2, "RPBE": -32.0, "spread": 2.2}, "300 °C": {"r²SCAN": -25.3, "PBEsol": -25.5, "RPBE": -24.0, "spread": 1.5}, "400 °C": {"r²SCAN": -22.9, "PBEsol": -23.1, "RPBE": -21.8, "spread": 1.3}}, "limiting saddle, in r²SCAN": {"moving atoms": [{"element": "Ni", "off the straight line": 0.03, "neighbours": {"Si": "1 at 2.15, 2 at 2.60, 1 at 2.73", "Ni": "3 at 2.34, 1 at 2.42, 2 at 2.46, 1 at 2.48, 2 at 2.68"}, "Bader charge": -0.27}, {"element": "Ni", "off the straight line": 0.07, "neighbours": {"Si": "2 at 2.23, 1 at 2.46", "Ni": "2 at 2.34, 2 at 2.42"}, "Bader charge": -0.24}], "structure": {"elements, in order": "Si16Ni24Si16Ni37", "positions": [[10.1683, -0.8016, 6.6928], [8.3195, -4.306, 7.089], [10.1683, -2.7029, 9.1586], [0.9244, 0.8015, 9.5548], [13.8659, -0.8016, 6.6928], [4.622, 2.7028, 7.089], [6.4708, 4.3059, 9.1586], [4.622, 0.8015, 9.5548], [2.7732, -0.8016, 6.6928], [8.3195, 2.7028, 7.089], [10.1683, 4.3059, 9.1586], [8.3195, 0.8015, 9.5548], [6.4708, -0.8016, 6.6928], [4.622, -4.306, 7.089], [6.4708, -2.7029, 9.1586], [12.0171, 0.8015, 9.5548], [10.1683, -3.0844, 6.5], [0.9244, 0.4201, 7.2818], [8.3195, -2.0608, 7.9145], [2.7732, 2.0608, 8.3331], [10.1683, -0.4201, 8.9658], [8.3195, -3.9245, 9.7476], [6.4708, 3.9244, 6.5], [4.622, 0.4201, 7.2818], [12.0171, -2.0608, 7.9145], [6.4708, 2.0608, 8.3331], [13.8659, -0.4201, 8.9658], [4.622, 3.0843, 9.7476], [10.1683, 3.9244, 6.5], [8.3195, 0.4201, 7.2818], [8.3195, 4.948, 7.9145], [10.1683, 2.0608, 8.3331], [2.7732, -0.4201, 8.9658], [8.3195, 3.0843, 9.7476], [6.4708, -3.0844, 6.5], [12.0171, 0.4201, 7.2818], [4.622, -2.0608, 7.9145], [6.4708, -4.948, 8.3331], [6.4708, -0.4201, 8.9658], [4.622, -3.9245, 9.7476], [10.1683, -0.8508, 11.6952], [8.463, -4.2197, 12.2613], [10.1685, -2.9315, 15.7638], [0.8467, 0.8496, 14.4852], [13.873, -0.812, 11.6093], [4.4786, 2.789, 12.2613], [6.4912, 4.5375, 14.58], [4.6997, 0.8494, 14.4853], [2.7732, -0.7777, 11.5772], [8.3118, 2.7559, 12.0673], [2.773, -2.6237, 14.4114], [8.3318, 0.8564, 14.4776], [6.4637, -0.812, 11.6093], [4.6297, -4.2529, 12.0673], [6.4502, -2.4715, 14.5803], [12.0047, 0.8566, 14.4777], [8.3327, -1.4291, 10.3457], [2.7732, 1.5086, 10.8363], [10.1684, -3.0626, 11.2943], [0.9154, 0.4835, 12.1601], [8.1255, -1.9835, 12.7857], [2.7732, 4.2179, 13.6148], [10.1683, -0.3229, 13.8365], [8.1823, -3.8156, 14.6398], [8.4733, -1.399, 15.1546], [12.004, -1.429, 10.3458], [6.4856, 1.4427, 10.7863], [6.4551, 3.8864, 11.3791], [4.631, 0.4835, 12.1601], [12.2112, -1.9834, 12.7858], [6.4385, 2.0315, 13.2665], [13.836, -0.3482, 13.8549], [4.7594, 3.1932, 14.6397], [11.8633, -1.399, 15.1548], [8.3202, 5.5719, 10.3386], [10.1684, 1.4509, 10.8084], [10.1684, 3.9435, 11.4146], [8.3249, 0.4649, 12.18], [8.2987, 5.0052, 12.7714], [10.1682, 2.0723, 13.33], [2.7731, -0.3468, 13.7572], [8.2677, 3.1513, 14.4373], [8.3758, 5.6642, 15.1003], [4.6213, -1.4369, 10.3385], [6.4559, -5.566, 10.7863], [6.4865, -3.1223, 11.379], [12.0118, 0.4649, 12.18], [4.6432, -2.0035, 12.7712], [6.503, -4.9769, 13.2666], [6.5006, -0.3486, 13.8548], [4.6734, -3.8574, 14.4371], [4.5655, -1.3448, 15.1003], [2.7733, 1.967, 14.5003]]}}}}, "for reference, copper's adatom on (111), calculated alike": {"migration barrier, eV": {"r²SCAN": 0.05, "PBEsol": 0.05, "RPBE": 0.05}, "activation energy, with its formation, eV": {"r²SCAN": 0.94, "PBEsol": 0.99, "RPBE": 0.75}}, "run_times": ["r²SCAN relaxation of the crystal, and its stresses in each functional, in the DFT code (12 atoms): 153 s on 16 vCPUs (AMD EPYC).", "r²SCAN relaxation of the clean face in the DFT code (23 atoms): 31 s on 16 vCPUs (AMD EPYC).", "r²SCAN relaxation (92 atoms): 49 s on 16 vCPUs (AMD EPYC).", "r²SCAN single point, with a search for lower electronic states, in the DFT code, 6 runs (92 to 93 atoms): 26 to 38 s each on one H200.", "PBEsol single point, with a search for lower electronic states, in the DFT code, 6 runs (92 to 93 atoms): 14 to 21 s each on one H200.", "RPBE single point, with a search for lower electronic states, in the DFT code, 6 runs (92 to 93 atoms): 15 to 21 s each on one H200.", "r²SCAN vibrations in the DFT code, 4 runs (92 to 93 atoms): 80 to 298 s each on one H200.", "search for forms and paths on a learned potential (93 atoms): 1,159 s on 16 vCPUs (Intel Xeon).", "r²SCAN single points on proposed structures in the DFT code, 3 runs (93 atoms): 17 to 19 s each on one H200.", "r²SCAN relaxation, 2 runs (93 atoms): 9 to 13 s each on one H200.", "r²SCAN climbing-image elastic band in the DFT code, 3 runs (93 atoms): 38 to 49 s each on one H200."]}